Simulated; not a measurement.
{"formula": "Cs3SbAt", "space_group": "C2/m", "property": "relaxed structure and formation energy", "method": {"name": "r²SCAN+rVV10", "program": "our DFT code", "known_error": "On compounds with a large volume per atom in our tests, it missed measured formation enthalpies by 0.06 eV per atom and volumes by 1.7% on average."}, "notes": ["A learned potential took the relaxation's first steps, and DFT finished it. No distortion of lower symmetry was looked for, except any that an order of spins or orbitals brings, so the crystal may be unstable against one.", "The values with spin–orbit coupling rest on a further run, with no atom moved. All the others leave it out. In our tests on six compounds, our DFT code and VASP differed by 0.01 eV per atom on average in the coupling's effect on the formation energy.", "The hull is built from a list of measured and predicted phases of these elements, in the same method. Most of those were relaxed by a learned potential and then loosely by DFT, which in a few left the potential's cell as it was.", "A label such as Cs1 counts that element's sites, in the structure's order.", "Our list of phases has no other structure of this formula, so none was compared.", "Nearly all the compounds of At from which the hull is built are copies of like elements' compounds, so a missing competing phase is likelier than usual.", "Spin–orbit coupling, left out unless a result names it, is strong in At. In our r²SCAN tests it raised four astatides' formation energies by 0.2 eV per At atom, lowered KAtF₄'s by as much, and narrowed the astatides' gaps by up to 0.9 eV.", "Astatine has no stable isotope, so this crystal is radioactive."], "caution": "Some of these results are doubtful; see the notes after them.", "values": {"formation_energy_eV_per_atom": -0.981, "energy_above_hull_meV_per_atom": 34, "band_gap_eV": 0.4, "gap_is_direct": false, "least_direct_gap_eV": 0.49, "density_g_per_cm3": 4.45, "volume_Å3_per_atom": 54.55, "magnetic_order": "none", "formation_energy_with_spin_orbit_eV_per_atom": -0.939, "band_gap_with_spin_orbit_eV": 0.3, "least_direct_gap_with_spin_orbit_eV": 0.45, "dimensions_of_bonding": 3, "is_polar": false, "nearest_neighbours_Å": {"Sb–Sb": 2.9, "Cs–Cs": 3.65, "Cs–Sb": 3.84, "Cs–At": 3.86}, "neighbours": {"Cs1": "1 Sb at 3.84 Å, 4 At (1 at 3.86 and 3 at 3.94 Å) and 3 Cs (1 at 4.41 and 2 at 4.91 Å)", "Cs2": "7 Cs (3 at 3.78 to 3.93 and 4 at 4.41 to 4.91 Å), 4 Sb (2 at 4.00, 1 at 4.10 and 1 at 4.21 Å) and 2 At at 4.33 Å", "Cs3": "5 Cs (4 at 3.65 to 3.93 and 1 at 4.57 Å), 1 At at 3.86 Å and 5 Sb (2 at 3.88 and 3 at 3.96 Å)", "Sb": "1 Sb at 2.90 Å and 10 Cs at 3.84 to 4.21 Å", "At": "7 Cs (2 at 3.86, 3 at 3.94 and 2 at 4.33 Å)"}, "lowest_mixture_of_other_formulas": [{"formula": "Cs2Sb", "space_group": "Pnma", "share_of_atoms": 0.6, "formation_energy_eV_per_atom": -0.616, "structure_is_from": "the Materials Project"}, {"formula": "CsAt", "space_group": "Pm-3m", "share_of_atoms": 0.4, "formation_energy_eV_per_atom": -1.614, "structure_is_by_analogy": true}], "energy_above_that_mixture_meV_per_atom": 34}, "structure": {"cell": {"a": 12.439, "b": 6.305, "c": 14.664, "beta": 108.43}, "sites": [["Cs", "4i", 0.1007, 0, 0.3552], ["Cs", "4i", 0.3141, 0, 0.1658], ["Cs", "4i", 0.3583, 0, 0.9123], ["Sb", "4i", 0.0426, 0, 0.9186], ["At", "4i", 0.2072, 0, 0.6383]], "relaxed_in": "r²SCAN+rVV10", "before_relaxation": {"source": "a guess, made by putting other elements into another crystal's structure, with its cell estimated from like compounds, by learned potentials and a fit to DFT's volumes", "space_group": "C2/m", "cell": {"a": 12.49, "b": 6.357, "c": 14.841, "beta": 108.55}, "sites": [["Cs", "4i", 0.1036, 0, 0.3618], ["Cs", "4i", 0.3209, 0, 0.1788], ["Cs", "4i", 0.3538, 0, 0.9199], ["Sb", "4i", 0.0345, 0, 0.9173], ["At", "4i", 0.2115, 0, 0.6477]]}}, "notes_on_the_results": {"notes": ["With a gap as narrow as this crystal's, r²SCAN+rVV10 can put the wrong valley lowest, as it does in Ge.", "The formation energy is relative to bcc Cs, rhombohedral Sb and solid At₂ (a calculated form, as the solid has never been made).", "The relaxed crystal is itself among the listed phases, one built by analogy with a form of Cs₃SbI.", "No moments survive from a start with parallel spins.", "The band gap is indirect, from the zone-boundary point k = (1, 0, 0) to a point near k = (0.07, 0, −0.26). The least direct gap lies at a point near k = (0.07, 0, −0.37). Here k is in the reciprocal axes of the conventional cell.", "Spin–orbit coupling changes the gap by at most a third, and on average narrows the direct gaps by under a third of the least one, so the bands are taken not to be inverted by it.", "In r²SCAN+rVV10, a gap as narrow as this crystal's is often half the real one, or less."]}, "run_times": {"relaxation_and_ground_state": ["The learned potential PET-MAD, first guess at the structure, which DFT may not use (10 atoms): 15 s on 4 vCPUs (AMD EPYC).", "Our DFT code, r²SCAN+rVV10 single point, 2 runs (10 atoms): 46 s (24 k-points) and 88 s (25 k-points, spin-polarised) on 4 vCPUs (Intel Xeon).", "Our DFT code, r²SCAN+rVV10 relaxation, 2 runs (10 atoms): 42 s (72 k-points, 2 steps) and 5.0 min (36 k-points, 17 steps) on 16 vCPUs (Intel Xeon).", "Our DFT code, r²SCAN+rVV10 single point with band energies, 3 runs (10 atoms, 50 k-points): from 22 s (bands at 11 k-points) to 43 s (bands at 97 k-points) on 16 vCPUs (Intel Xeon), summing to 88 s.", "Our DFT code, r²SCAN+rVV10+SOC single point with band energies, 2 runs (10 atoms, 24 k-points): 1.9 min (bands at 12 k-points) and 15 min (with a search for the band edges over many further k-points) on 16 vCPUs (Intel Xeon).", "Together these used 6.6 vCPU-hours."]}}